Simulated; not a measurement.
{"formula": "Ag3ScF7", "space_group": "Cm", "property": "electronic permittivity and Born charges", "method": {"name": "HSE06 perturbation theory, with the ions held, on the structure from r²SCAN, in its magnetic order", "program": "dft", "known_error": "In our tests of HSE06 on 15 magnetic insulators, beside four in which it gave no value or didn't finish, the electronic permittivity was typically 6% from the measured one, and no crystal's mean error was much over 10%, except in two compounds of Eu, whose values were 20 and 51% too high, but no tested crystal had a moment on a 4d or 5d metal."}, "notes": ["HSE06, or a U, can also open a gap in a crystal that is really a metal, and an insulator's response then doesn't apply to it.", "The structure's stability wasn't tested in HSE06.", "The remaining notes are on the crystal's structure and ground state.", "Without a U, r²SCAN can turn an insulating oxide or halide with moments into a metal.", "r²SCAN can give a metal moments that are too large, or that the real one lacks, and can choose the wrong order."], "caution": "Some of these results are doubtful; see the notes after them.", "values": {"electronic_permittivity": null, "refractive_index": null, "principal_refractive_indices": null, "birefringence": null, "reflectance_below_the_gap": null, "electronic_polarisability_Å3_per_formula_unit": null, "electronic_permittivity_tensor": null, "born_charges_e": null}, "structure": {"cell": {"a": 7.903, "b": 7.439, "c": 6.262, "beta": 122.88}, "sites": [["Ag", "2a", 0, 0, 0], ["Ag", "4b", 0.0077, 0.2651, 0.4814], ["Sc", "2a", 0.4548, 0, 0.9494], ["F", "2a", 0.1339, 0, 0.6947], ["F", "2a", 0.338, 0, 0.1931], ["F", "2a", 0.6752, 0, 0.8739], ["F", "4b", 0.1223, 0.3058, 0.2192], ["F", "4b", 0.3821, 0.2293, 0.7287]], "relaxed_in": "r²SCAN", "starting_structure": "a calculated one from the Alexandria database"}, "ground_state": {"method": "r²SCAN", "program": "dft", "energy_above_hull_meV_per_atom": 43, "magnetic_order": "ferromagnetic", "kind_of_order_is_decided_in_this_method": false}, "notes_on_the_results": {"notes": ["The numbers that follow are only as calculated, and are too unsure to count as results. In HSE06 the least direct gap is under our limit of 0.3 eV, below which the response to a field may not be converged.", "Electronic permittivity ε∞, with the ions held: 46.13 along b, and from 5.11 to 10.41 in the plane of a and c, with a mean of 20.55. Well below the gap and above the vibrations, the mean gives a refractive index of 4.533, and the birefringence is 4.532.", "Born charges in e, as means over directions, with their range over an element's sites: Ag +1.22 to +1.99, Sc +6.63, F −4.31 to +2.18.", "The crystal has no gap in r²SCAN, and a separate run found one of 0.12 eV in HSE06.", "Where the gap without exact exchange is narrow or closed, as it is here, HSE06's electronic permittivity can be far off.", "The remaining notes are on the crystal's structure and ground state.", "Started from a learned potential's guess instead, DFT relaxes the crystal into another form, with space group Cm and 13.94 Å³ per atom, which is 4 meV per atom lower.", "The magnetic order is undecided, since the lowest states are too close to rank with confidence.", "The ground state's Fermi level lies about 0.1 eV below a gap of about 2.4 eV, with 1 hole between them for every 11 atoms."]}, "run_times": {"this_property": ["HSE06 single point (11 atoms, 60 k-points, spin-polarised): 84 s on 16 vCPUs (Intel Xeon).", "HSE06 DFPT permittivity and Born charges with their ground state (11 atoms, 60 k-points, 144-point k-mesh for the field's response in a reduced basis, 960-point k-mesh for the sum of the electric susceptibility, 3×3×3 k-mesh for the exact exchange in that response, spin-polarised): 1.8 h on 32 vCPUs (Intel Xeon).", "Together these used 57 vCPU-hours."]}}